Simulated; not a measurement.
{"formula": "C8H2Mn2O6", "space_group": "R-3", "property": "surface energy and band edges", "of": {"face": "(1 1 -2 0)", "terminations": ["half a plane of MnO, with Mn at 0.84 Å beneath it as cut", "half a plane of MnO, with O at 0.94 Å beneath it as cut"]}, "method": {"name": "r²SCAN+rVV10 on a slab, with HSE06 for the band edges that are marked so", "program": "dft"}, "notes": ["The cut leaves half of one plane on each side, and a face that ends in a whole plane can have very different values.", "The cut breaks 4.2 Mn–O (2.05 to 2.18 Å) and 0.5 C–O (1.28 Å) bonds per nm², for the two new faces together.", "The slab's two sides differ, so its energy and stress are their means, and any pair of numbers is in the order of the terminations.", "The slab is bare and stoichiometric. A learned potential (PET-OMat) chose its cut and starting positions, from which r²SCAN+rVV10 relaxed it, with its middle held.", "The remaining notes are on the crystal's structure and ground state.", "Without a U, the gap in r²SCAN+rVV10 of a compound with moments on an open d shell can be several times too narrow.", "r²SCAN+rVV10 can choose the wrong magnetic order, or give one to a crystal that really has none."], "caution": "Some of these results are doubtful; see the notes after them.", "values": {"mean_surface_energy_J_per_m2": null, "ionisation_energy_eV": null, "electron_affinity_eV": null}, "structure": {"cell": {"a": 26.201, "c": 7.004}, "sites": [["Mn", "18f", 0.0276, 0.3822, 0.3642], ["H", "18f", 0.0287, 0.5254, 0.6638], ["C", "18f", 0.0067, 0.4605, 0.8815], ["C", "18f", 0.0099, 0.5548, 0.9243], ["C", "18f", 0.016, 0.4222, 0.748], ["C", "18f", 0.016, 0.5144, 0.8118], ["O", "18f", 0.0082, 0.3728, 0.8105], ["O", "18f", 0.0203, 0.6057, 0.8445], ["O", "18f", 0.0312, 0.4383, 0.5779]], "relaxed_in": "r²SCAN+rVV10", "starting_structure": "a measured one from the Crystallography Open Database", "slab": {"atoms": 216, "thickness_A": 26.2, "surface_cell": {"a": 14.01, "b": 15.83, "gamma": 72.8}}}, "ground_state": {"method": "r²SCAN+rVV10", "program": "dft", "energy_above_hull_meV_per_atom": 270, "magnetic_order": "antiferromagnetic"}, "notes_on_the_results": {"notes": ["The slab, or the cell that it's set against, may not have kept the crystal's state of spins and orbitals, since the slab has under a quarter of that cell's gap. So its figures are unreliable, and none is given as a value."], "on_the_method": {"known_error": "None applies, since it gives no value."}}, "run_times": {"this_property": ["The learned potential PET-OMat, first guess at the structure, which DFT may not use (108 atoms): 21 s on 4 vCPUs (AMD EPYC).", "The learned potential PET-OMat, screening and relaxations of candidate slabs, 4 runs: from 8 s (at most 96 atoms) to 5.0 min (at most 200 atoms, 2 faces) on 16 vCPUs, summing to 10 min.", "r²SCAN+rVV10 single point, 13 runs (spin-polarised): from 42 s (108 atoms, 2×2×2 k-mesh) to 20 min (216 atoms, 4 k-points, cell with vacuum) on 16 vCPUs, summing to 91 min.", "r²SCAN+rVV10 single point (216 atoms, 16 k-points, spin-polarised, cell with vacuum): 32 min on 32 vCPUs (Intel Xeon).", "r²SCAN+rVV10 relaxation in a fixed cell, 4 runs (108 atoms, spin-polarised, cell with vacuum): from 6.0 min (4 k-points, 13 steps) to 13 min (4 k-points, 11 steps) on 16 vCPUs (Intel Xeon), summing to 42 min.", "r²SCAN+rVV10 relaxation in a fixed cell, 3 runs (216 atoms, spin-polarised, cell with vacuum): from 11 min (4 k-points, 7 steps) to 32 min (9 k-points, 8 steps) on 32 vCPUs (Intel Xeon), summing to 55 min.", "r²SCAN+rVV10 single point with band energies, 3 runs (4 k-points, spin-polarised): from 51 s (108 atoms, bands at 1 k-point) to 25 min (216 atoms, bands at 14 k-points, cell with vacuum) on 16 vCPUs (Intel Xeon), summing to 47 min.", "r²SCAN+rVV10 single point with band energies (216 atoms, 16 k-points, bands at 14 k-points, spin-polarised, cell with vacuum): 64 min on 32 vCPUs (Intel Xeon).", "HSE06 single point (108 atoms, 2 k-points, spin-polarised): 76 s on 32 vCPUs (AMD EPYC).", "HSE06 single point, 3 runs (108 atoms, spin-polarised, cell with vacuum): from 5.2 min (1 k-point) to 16 min (4 k-points) on 16 vCPUs, summing to 27 min.", "Together these used 139 vCPU-hours.", "These runs were for 3 cuts of its faces together."]}}